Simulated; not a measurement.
{"formula": "V2RhPtH", "space_group": "P4/mmm", "property": "optical response and colour of a metal", "method": {"name": "r²SCAN", "program": "dft", "known_error": "In our tests on 21 metals, its reflectance near 633 nm missed the measured one by 4 percentage points in the median, but by 19 to 28 in copper, TiN and AuAl₂, and in an earlier test by 38 in VN."}, "notes": ["The spectrum is that of independent particles, without local fields or spin–orbit coupling. The free electrons' damping isn't calculated, but taken as 0.1 eV. The transitions between bands are smeared by 0.1 eV, and their lifetimes, which would smooth peaks and dips, are left out.", "A reflectance is a flat surface's at normal incidence, and the colour is that of its mirror reflection in daylight. They and ε are means over polarisations. The film is free-standing and has that mean ε, and the sunlight is AM1.5G. The sphere is far smaller than the wavelength, and a value for a range is a mean over photon energy.", "These are the figures of the magnetic order that is given, and can change much with that order. The plasma energy and colour can be far off if the moments are false.", "The lowest plasmon is taken as the first energy at which ε₁ rises through zero with an ε₂ under 2, or under 5 if that zero is sharp. The strongest peak of energy loss can lie far higher. Over 8 eV ε₁ often grazes zero, so the plasmon can be many eV wide, and another zero could have counted. Its energy hasn't been tested against measurement."], "caution": "The crystal's structure or ground state is in some doubt; see the notes after the results.", "structure": {"cell": {"a": 3.869, "c": 3.821}, "sites": [["V", "2e", 0, 0.5, 0.5], ["Rh", "1a", 0, 0, 0], ["Pt", "1c", 0.5, 0.5, 0], ["H", "1b", 0, 0, 0.5]], "relaxed_in": "r²SCAN", "starting_structure": "a calculated one from the Open Quantum Materials Database"}, "values": {"unscreened_plasma_energy_of_free_electrons_eV": 5.15, "least_unscreened_plasma_energy_over_polarisations_eV": 4.81, "polarisation_of_plasmon_and_onset": "along c", "lowest_plasmon_eV": 11.77, "interband_onset_eV": null, "reflectance_percent": {"450 nm": 63, "550 nm": 63, "633 nm": 64, "650 nm": 63}, "permittivity_at_633_nm": {"ε1": 1.1, "ε2": 42}, "interband_ε2": {"0.5 eV": 35, "0.75 eV": 29, "1 eV": 29, "1.25 eV": 31, "1.5 eV": 39, "2 eV": 41, "3 eV": 21, "5 eV": 7.4}, "colour_CIELAB": {"L*": 83, "a*": 1, "b*": 0, "C*": 1}, "sunlight_absorbed_by_an_opaque_piece_percent": 37, "daylight_through_a_10_nm_film_percent": 11, "width_of_hyperbolic_range_eV": 0.0, "absorption_of_a_small_sphere_in_water_um2_per_um3": {"400 to 700 nm": 8.6, "700 to 1350 nm": 3.6}, "mean_interband_ε2_from_800_to_2500_nm": 31}, "ground_state": {"method": "r²SCAN", "program": "dft", "energy_above_hull_meV_per_atom": 12, "magnetic_order": "antiferromagnetic"}, "notes_on_the_results": {"notes": ["The free electrons' plasma energy is 5.15 eV (4.8 across c and 5.8 along c). The plasmon is given for light polarised along c, where the crystal conducts best. That polarisation's ε₁ first rises through zero at 1.22 eV, but with an ε₂ of 17 that is too damped to count as a plasmon. The lowest zero that is sharp, or has little loss, is the plasmon at 11.77 eV.", "Up to 8 eV, the mean ε₂ of the transitions between bands has a local peak of 43 at 1.8 eV. For light polarised along c, the ε₂ of the transitions between bands is already over 1 at 0.3 eV, the lowest energy that is looked at, so no onset is given. A clear window, in which it stays under 1 just above the plasmon, is looked for only where the plasmon lies under 5 eV.", "At 633 nm, by axis, ε is −0.99 + 49i across c and 5.2 + 29i along c. Depending on the polarisation, it reflects 67% across c and 57% along c, a contrast of 10 points.", "The absorption of a small sphere of it in water has no strong, clear peak between 0.5 and 5 eV, but rises to 70 μm² per μm³ by 5 eV. The sphere's plasmon needs ε₁ near −3.5 and a small ε₂.", "From 1.94 eV to 3.62 eV, ε₁ is negative for one polarisation and positive for another, and that is the widest of several such stretches. But to count as hyperbolic it has to be larger in size than ε₂ in both, and no such range is 0.05 eV wide. Within that stretch it comes nearest at 2.72 eV, where ε is −11 + 32i across c and 3.5 + 20i along c.", "The remaining notes are on the crystal's structure and ground state.", "Only some starts reach its moments, and DFT often gives such a metal moments that the real one lacks, so this one's may not be real."]}, "run_times": {"this_property": ["r²SCAN single point with independent-particle optics (5 atoms, 1,458 k-points, 72 bands, k·p interpolation between the k-points, spin-polarised): 3.0 min on 4 vCPUs (Intel Xeon)."]}}